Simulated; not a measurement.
{"title": "The resistivity that dilute C adds to Ag", "method": "Plane-wave PAW DFT in our DFT code, at 570 eV with a Fermi–Dirac smearing of 0.1 eV. In a small cell of 64 sites, r²SCAN relaxed each defect from one or more shaken starts with no symmetry, and the lowest end was searched for lower electronic and magnetic states in each functional but LAK, which is run without spin, and only where r²SCAN finds no moment. A moment that gains under 0.01 eV is dropped. That form, and up to two within 0.2 eV of it, were then relaxed with their symmetry held in a large cell of 216 sites at the crystal's own lattice, which chose between them. The resistivity is that of a lone defect in the infinite metal, to all orders in the large cell's self-consistent potential (on 3×3×3 k-points), and is averaged over its equivalent sites and orientations. One at.% is one defect for each 100 of the crystal's atoms. At the Ag site, a separate search in that small cell began with the guest in holes beside the empty site. A few of its lowest new ends were further starts, and were ranked in the large cell too. One is taken if it's lower by about 0.02 eV or more. At the Ag site, that search had one more start, which was modelled on the lowest form of a wider search of ours, in which learned potentials proposed forms and VASP relaxed them. At the Ag site, a lower form of another sort, with the guest well off that site or a host atom off its own, is given separately, as a pair. Its gain is from the final runs, while the energies of the next lowest ends are the relaxations', so the two can differ. PBEsol, RPBE and LAK take the same structure, scaled to their own volume of the crystal. It's the cold, dilute limit, with no phonons, clusters or Kondo effect, and with no spin–orbit coupling unless that is named.", "our tests": "In our r²SCAN tests on about ten symmetric defects in six good metals, a denser mesh or a smearing of 0.04 eV changed the resistivity by at most 2%, and a cell of half the size by at most 4% (or 5% for one very weak scatterer). On 28 impurities' places, about twice as many fresh starts of the same kinds found nothing lower by more than about 0.01 eV, but other kinds of start often did. The functionals' spread is no bound on the error. Every guest between the sites also had a separate search, which began with it in a host atom's place. That found a lower form for about one in twelve, all in compounds, and their records give that form or tell of it. About half of all the guests between the sites also had a wider search in VASP, which led to a form lower than ours for about 4% of them, so some of the rest probably have one too. Where H, B, C, N, O, F, P, S, Cl or Ar stands for a host atom, it was also searched from farther off that site. That found a lower form or pair at about one site in five, as their records say. Other guests had that search only in a few roomy hosts. About 600 of the searched sites also had a wider search in VASP, which led to a still lower form or pair at about 4% of them, so some of the rest probably have one too.", "lab check": "This method passed its lab check on elemental metals. The main method differed from the measured residual resistivities of 67 solutes and vacancies, in 12 elemental metals, by 30% on average, where our limit for passing is 35%. The 6 vacancies were off by a factor of 1.6 on average (5 too high), and the 12 solutes in cobalt by a factor of 1.6 on average (11 too low). The worst was a magnetic solute, too low by a factor of 4.9 in r²SCAN, but within a quarter in three other functionals. The main method differed from 6 less certain values, among them Ru's only two, by a factor of 2.3 on average. We found no measurement for Rh, Ir or a compound.", "host": {"formula": "Ag", "structure": "fcc", "space group": "Fm-3m (225)", "a, b and c in r²SCAN, Å": [4.105, 4.105, 4.105]}, "defects": [{"defect": "C between the sites", "the added resistivity in the dilute limit, in µΩ·cm per at.%, as a mean over directions": {"r²SCAN": 9.94, "PBEsol": 9.71, "RPBE": 10.1, "LAK": 10.3}, "the methods' range, as % of their mean": 6, "that resistivity from the small cell, in r²SCAN": {"relaxed": 9.96}, "the relaxed defect, in r²SCAN": {"nearest atoms' distances from it, Å (and those of their sites in the perfect crystal)": ["6 Ag at 2.17 (2.05)"], "largest move of a host atom, Å": 0.12, "swelling of the crystal at a fixed number of sites, Å³, from the stress": 11.1, "Bader charge, e": -0.75}, "search": {"starts": 4, "of which ended in this form": 3, "next lowest ends, in r²SCAN": [{"eV higher, in the small cell": 0.92, "nearest atoms": {"Ag": 4}, "shortest distance, Å": 2.03}]}}, {"defect": "C bound to a vacancy on the Ag site", "the added resistivity in the dilute limit, in µΩ·cm per at.%, as a mean over directions": {"r²SCAN": 10.4, "PBEsol": 10.1, "RPBE": 10.5, "LAK": 10.7}, "the methods' range, as % of their mean": 6, "that resistivity from the small cell, in r²SCAN": {"relaxed": 10.4, "with the host's atoms left on their sites": 10.4}, "the relaxed defect, in r²SCAN": {"nearest atoms' distances from it, Å (and those of their sites in the perfect crystal)": ["4 Ag at 2.14 (2.06)", "1 Ag at 2.22 (2.16)"], "largest move of a host atom, Å": 0.1, "distance from the site's middle, Å": 1.95, "swelling of the crystal at a fixed number of sites, Å³, from the stress": 2.9, "Bader charge, e": -0.67}, "search": {"starts": 4, "of which ended in this form": 4}, "doubts": ["Some of these results are doubtful; see the notes after them."], "notes_on_the_results": {"doubts": ["In r²SCAN it's only metastable, since the same atoms are 0.04 eV lower as a pair: C in a hole 3.5 Å from a vacancy on the Ag site."]}}], "lower pairs": [{"defect": "C in a hole 3.5 Å from a vacancy on the Ag site", "the added resistivity in the dilute limit, in µΩ·cm per at.%, as a mean over directions": {"r²SCAN": 11.3, "PBEsol": 11.0, "RPBE": 11.5, "LAK": 11.7}, "the methods' range, as % of their mean": 6, "its energy less that of C bound to a vacancy on the Ag site, which has the same atoms, eV": {"r²SCAN": -0.04, "PBEsol": -0.01, "RPBE": -0.07}, "that resistivity from the small cell, in r²SCAN": {"relaxed": 11.2, "with the host's atoms left on their sites": 11.3}, "the relaxed defect, in r²SCAN": {"nearest atoms' distances from it, Å (and those of their sites in the perfect crystal)": ["3 Ag at 2.15 (2.02)", "3 Ag at 2.19 (2.08)"], "largest move of a host atom, Å": 0.14, "distance from the site's middle, Å": 3.5, "swelling of the crystal at a fixed number of sites, Å³, from the stress": 5.7, "Bader charge, e": -0.75}, "search": {"starts": 5, "of which ended in this form": 1, "next lowest ends, in r²SCAN": [{"eV higher, in the large cell": 0.04, "nearest atoms": {"Ag": 5}, "shortest distance, Å": 2.14}]}}], "where it sits": {"about": "Each place's energy over the lowest one's, in eV, with any host atom that it replaces returned to the crystal. Vibrations are left out, and this doesn't say how much dissolves.", "between the sites": {"r²SCAN": 0.0, "PBEsol": 0.0, "RPBE": 0.0}, "bound to a vacancy on the Ag site": {"r²SCAN": 0.82, "PBEsol": 0.92, "RPBE": 0.66}, "in a hole 3.5 Å from a vacancy on the Ag site": {"r²SCAN": 0.78, "PBEsol": 0.92, "RPBE": 0.59}}, "series": ["The resistivity of C between the sites in conductors for wiring", "The resistivity of foreign atoms between the sites of Ag", "The resistivity of C in place of an atom in conductors for wiring", "The resistivity of foreign atoms on the Ag site of Ag", "The resistivity of C paired with a vacancy or a displaced atom in conductors for wiring"], "structures, in r²SCAN": {"crystal": {"primitive vectors, Å": [[0.0, 2.0523, 2.0523], [2.0523, 0.0, 2.0523], [2.0523, 2.0523, 0.0]], "atoms, Å": ["Ag 0 0 0"], "supercell, in primitive vectors": [[6, 0, 0], [0, 6, 0], [0, 0, 6]]}, "C between the sites": {"place in the crystal, Å": [2.052, 2.052, 2.052], "nearest atoms, from there": ["C 0 0 0", "Ag 0 0 -2.174", "Ag 0 -2.174 0", "Ag 2.174 0 0", "Ag -2.174 0 0", "Ag 0 2.174 0", "Ag 0 0 2.174", "Ag -2.071 -2.071 -2.071", "Ag 2.071 2.071 -2.071", "Ag 2.071 -2.071 2.071", "Ag 2.071 2.071 2.071", "Ag -2.071 -2.071 2.071", "Ag -2.071 2.071 -2.071", "Ag -2.071 2.071 2.071", "Ag 2.071 -2.071 -2.071"]}, "C bound to a vacancy on the Ag site": {"place in the crystal, Å": [0.0, 0.0, 0.0], "nearest atoms, from there": ["C 0 1.946 0", "Ag -2.031 -2.027 0", "Ag 0 -2.027 2.031", "Ag 0 -2.027 -2.031", "Ag 2.031 -2.027 0", "Ag 2.051 -0.018 2.051", "Ag -2.051 -0.018 -2.051", "Ag -2.051 -0.018 2.051", "Ag 2.051 -0.018 -2.051", "Ag 2.138 2.005 0", "Ag 0 2.005 -2.138", "Ag 0 2.005 2.138", "Ag -2.138 2.005 0", "Ag 0 -4.087 0", "Ag 0 -0.018 4.126", "Ag -4.126 -0.018 0", "Ag 4.126 -0.018 0", "Ag 0 -0.018 -4.126", "Ag 0 4.171 0", "Ag -2.046 -4.093 2.046", "Ag 2.046 -4.093 -2.046", "Ag -2.046 -4.093 -2.046", "Ag 2.046 -4.093 2.046"]}, "C in a hole 3.5 Å from a vacancy on the Ag site": {"place of the site that lost its atom, Å": [0.0, 0.0, 0.0], "nearest atoms, from there": ["Ag -2.027 -2.027 0.133", "Ag -2.027 0.133 -2.027", "Ag 0.133 -2.027 -2.027", "Ag 2.031 2.031 0.005", "Ag 2.031 0.005 2.031", "Ag 0.005 2.031 2.031", "Ag 0.021 -2.03 2.062", "Ag 0.021 2.062 -2.03", "Ag -2.03 0.021 2.062", "Ag -2.03 2.062 0.021", "Ag 2.062 0.021 -2.03", "Ag 2.062 -2.03 0.021", "C -2.022 -2.022 -2.022", "Ag 0.008 0.008 4.103", "Ag 0.008 4.103 0.008", "Ag 4.103 0.008 0.008", "Ag -4.11 0.02 0.02", "Ag 0.02 -4.11 0.02", "Ag 0.02 0.02 -4.11", "Ag -4.209 -2.053 -2.053", "Ag -2.053 -4.209 -2.053", "Ag -2.053 -2.053 -4.209"]}}, "run_times": ["r²SCAN relaxation of the perfect crystal in our DFT code (1 atoms): 7 s on 8 vCPUs (AMD EPYC).", "r²SCAN relaxations from several starts, without symmetry, in our DFT code, 3 runs (64 to 65 atoms): 799 to 1,252 s each on 16 vCPUs (AMD EPYC, AMD EPYC 9755, Intel Xeon 6975P-C).", "r²SCAN search for lower electronic states in our DFT code, 3 runs (64 to 65 atoms): 656 to 1,201 s each on 16 vCPUs (AMD EPYC 9755, Intel Xeon 6975P-C).", "PBEsol stresses of the perfect crystal, for its volume, in our DFT code (1 atoms): 8 s on 8 vCPUs (AMD EPYC).", "PBEsol search for lower electronic states in our DFT code, 3 runs (64 to 65 atoms): 308 to 512 s each on 16 vCPUs (AMD EPYC 9755, Intel Xeon 6975P-C).", "RPBE stresses of the perfect crystal, for its volume, in our DFT code (1 atoms): 8 s on 8 vCPUs (AMD EPYC).", "RPBE search for lower electronic states in our DFT code, 3 runs (64 to 65 atoms): 275 to 628 s each on 16 vCPUs (AMD EPYC, AMD EPYC 9755, Intel Xeon).", "r²SCAN relaxation in our DFT code, 2 runs (216 to 217 atoms): 196 to 678 s each on 16 vCPUs (Intel Xeon 6975P-C).", "r²SCAN residual resistivity in our DFT code, 6 runs (64 to 217 atoms): 45 to 311 s each on 16 vCPUs (AMD EPYC, AMD EPYC 9755, AMD EPYC 9R45, Intel Xeon).", "PBEsol residual resistivity in our DFT code (217 atoms): 658 s on 16 vCPUs (Intel Xeon 6975P-C).", "RPBE residual resistivity in our DFT code (217 atoms): 331 s on 16 vCPUs (AMD EPYC).", "LAK stresses of the perfect crystal, for its volume, in our DFT code (1 atoms): 7 s on 8 vCPUs (AMD EPYC).", "LAK residual resistivity in our DFT code (217 atoms): 279 s on 16 vCPUs (AMD EPYC).", "r²SCAN single point on the perfect supercell in our DFT code, 2 runs (64 to 216 atoms): 25 to 30 s each on 16 vCPUs (AMD EPYC, Intel Xeon).", "PBEsol single point on the perfect supercell in our DFT code (216 atoms): 34 s on 16 vCPUs (AMD EPYC).", "RPBE single point on the perfect supercell in our DFT code (216 atoms): 40 s on 16 vCPUs (AMD EPYC).", "r²SCAN stresses of the perfect crystal, for its volume, in our DFT code (1 atoms): 6 s on 8 vCPUs (AMD EPYC).", "r²SCAN residual resistivity in our DFT code, in which at least one calculation stopped for want of memory, 2 runs: 344 to 724 s each on 16 vCPUs (AMD EPYC, AMD EPYC 9755).", "r²SCAN residual resistivity in our DFT code, 2 runs (216 atoms): 27 to 28 s each on one H100.", "PBEsol residual resistivity in our DFT code, in which at least one calculation stopped for want of memory, 2 runs: 241 to 609 s each on 16 vCPUs (AMD EPYC 9755, AMD EPYC 9R45).", "PBEsol residual resistivity in our DFT code, 2 runs (216 atoms): 21 to 24 s each on one H100.", "RPBE residual resistivity in our DFT code, in which at least one calculation stopped for want of memory, 2 runs: 622 to 646 s each on 16 vCPUs (AMD EPYC 9755, Intel Xeon).", "RPBE residual resistivity in our DFT code, 2 runs (216 atoms): 24 to 25 s each on one H100.", "LAK residual resistivity in our DFT code, in which at least one calculation stopped for want of memory, 2 runs: 487 to 595 s each on 16 vCPUs (AMD EPYC 9755, Intel Xeon).", "LAK residual resistivity in our DFT code, 2 runs (216 atoms): 31 to 39 s each on one H100.", "r²SCAN relaxation in our DFT code, in which at least one calculation stopped for want of memory: 844 s on 16 vCPUs (AMD EPYC 9755).", "r²SCAN relaxation in our DFT code (216 atoms): 29 s on one H100."]}